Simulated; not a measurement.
{"formula": "K5Pu3O12", "space_group": "P-62m", "property": "Bader charges", "method": {"name": "r²SCAN+U (U = 1 eV on Pu), with Bader's analysis of the density", "program": "our DFT code", "known_error": "In our tests on over 100 crystals, our DFT code's and VASP's mean charges of an element differed by 0.01 e in the median, and by about 0.3 e at most, in perchlorates, where our DFT code's match a calculation with all the electrons."}, "notes": ["Sites are numbered by element in the order of the structure's list, and are given only where an element's atoms differ by 0.05 e or more.", "A Bader charge is not an oxidation state: in a salt it's usually smaller, and in an alloy it also counts how the atoms share the space.", "Our own script averages the atoms' charges, and gives any maximum of the density on a bond between two like atoms of a non-metal or metalloid to those atoms.", "Electrons between the atoms, as in an electride, count as an atom's unless the density has a maximum there.", "The values leave out spin–orbit coupling.", "The remaining notes are on the crystal's structure and ground state.", "r²SCAN+U can choose the wrong magnetic order, or give one to a crystal that really has none."], "caution": "The crystal's structure or ground state is in some doubt; see the notes after the results.", "values": {"mean_charges_e": {"K": 0.87, "Pu": 2.67, "O": -1.03}, "charges_of_unlike_sites_e": {"O1": -1.1, "O2": -1.08, "O3": -0.96}, "mean_basin_volumes_Å3": {"K": 18.8, "Pu": 14.5, "O": 16.2}}, "structure": {"cell": {"a": 10.671, "c": 3.466}, "sites": [["K", "2c", "1/3", "2/3", 0], ["K", "3f", 0.2822, 0, 0], ["Pu", "3g", 0.6591, 0, 0.5], ["O", "3f", 0.5356, 0, 0], ["O", "3f", 0.7815, 0, 0], ["O", "6k", 0.2006, 0.7637, 0.5]], "relaxed_in": "r²SCAN+U (U = 1 eV on Pu)", "starting_structure": "a calculated one from the Alexandria database"}, "ground_state": {"method": "r²SCAN+U", "program": "our DFT code", "energy_above_hull_meV_per_atom": 15, "magnetic_order": "ferromagnetic", "kind_of_order_is_decided_in_this_method": false}, "notes_on_the_results": {"notes": ["The basins leave out 3% of the cell, where the density is under 0.001 electrons per bohr³.", "The remaining notes are on the crystal's structure and ground state.", "The ground state's moments on plutonium are the spins alone, without the orbital moments that spin–orbit coupling brings. The real moments on plutonium, and their order, may be quite different, or they may vanish.", "The magnetic order is undecided, since the lowest states are too close to rank with confidence.", "The crystal comes out as a metal with its U, which suits insulators: a U favours moments, and an order of charges or orbitals that would open a gap can be missed."]}, "run_times": {"this_property": ["Our DFT code, r²SCAN+U single point with Bader charges (20 atoms, 504 k-points, spin-polarised): 2.1 min on 16 vCPUs (Intel Xeon)."]}}